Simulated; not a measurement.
{"formula": "Ta3Ni4Si4", "space_group": "Immm", "property": "plasma frequency and Fermi velocity", "method": {"name": "r²SCAN", "program": "The DFT code and BoltzTraP2 26.3.1", "known_error": "In our tests on 28 metals, its plasma frequencies missed the measured ones by 13% in the median and were mostly too high, most of all in the magnets Fe and FeSn, at 1.7 and 2.6 times the measured."}, "notes": ["BoltzTraP2 interpolated the bands from 639 irreducible k-points. The sums over the Fermi surface are at 300 K, without spin–orbit coupling. The plasma frequency is Drude's, unscreened. All electrons are taken to have one mean free path λ, which isn't calculated. Correlations that make electrons heavier are left out."], "structure": {"cell": {"a": 3.717, "b": 6.277, "c": 12.247}, "sites": [["Ta", "2a", 0, 0, 0], ["Ta", "4j", 0.5, 0, 0.3796], ["Ni", "8l", 0, 0.3015, 0.3257], ["Si", "4h", 0, 0.1961, 0.5], ["Si", "4i", 0, 0, 0.2156]], "relaxed_in": "r²SCAN", "starting_structure": "a calculated one from the Alexandria database"}, "values": {"plasma_frequency_eV": 3.26, "rms_fermi_velocity_1e5_m_per_s": 2.73, "resistivity_times_mean_free_path_1e-16_ohm_m2": 13.6, "lowest_plasma_frequency_eV": 2.73, "highest_plasma_frequency_eV": 3.81, "resistivity_times_mean_free_path_along_best_axis_1e-16_ohm_m2": 9.67, "resistivity_times_mean_free_path_along_worst_axis_1e-16_ohm_m2": 21.0}, "ground_state": {"method": "r²SCAN", "program": "dft", "energy_above_hull_meV_per_atom": 73, "magnetic_order": "none"}, "notes_on_the_results": {"notes": ["The plasma frequency is 3.81 eV along b, 3.14 along a and 2.73 along c, with a root mean square of 3.26. On their own k-mesh, these sums have 0.71 states per eV and atom at the Fermi level.", "The resistivity times λ is 9.67 × 10⁻¹⁶ Ω m² along b, 14.5 along a and 21.0 along c, with a harmonic mean of 13.6."]}, "run_times": {"this_property": ["r²SCAN single point with band energies, 5 runs (11 atoms, 432 k-points): from 8 s (bands at 98 k-points) to 18 s (bands at 639 k-points) on 16 vCPUs, summing to 71 s.", "BoltzTraP2, band interpolation and Boltzmann transport, 3 runs (11 atoms, 5 bands): from 4 s (98 irreducible k-points) to 6 s (639 irreducible k-points) on 4 vCPUs (AMD EPYC), summing to 15 s.", "Together these used 20 vCPU-minutes."]}}